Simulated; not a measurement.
{"formula": "Zr5B6", "space_group": "Cmmm", "property": "electric field gradients and quadrupole couplings", "method": {"name": "r²SCAN", "program": "dft", "known_error": "In our tests on 74 crystals, none a known magnet or with a U, 83 quadrupole couplings lay typically 10% from the measured ones, but small ones can be far off, and in four salts with nearly degenerate d orbitals Fe's Mössbauer splittings were mostly 1.6 to 3 times too large."}, "notes": ["The gradients are for atoms at rest. Vzz is the tensor's principal value of largest size. A coupling is the size of eQVzz/h, for the isotope's tabulated quadrupole moment Q (Stone, IAEA, INDC(NDS)-0833, 2021). A site's number counts its element's sites in the structure's order.", "The gradients are those of the magnetic state, whose order, uneven filling of the orbitals or slight distortion can give a site a gradient or an asymmetry that the structure's symmetry forbids. Where it makes a site's atoms differ, the largest is given. An NQR line leaves out the hyperfine field of that order, which would split it."], "caution": "Some of these results are doubtful; see the notes after them.", "values": {"sites": {"Zr1": {"Vzz_1e21_V_per_m2": 3.43, "asymmetry": 0.2, "isotope": "91Zr", "quadrupole_coupling_size_MHz": 14.6, "highest_NQR_line_MHz": 4.34}, "Zr2": {"Vzz_1e21_V_per_m2": -1.56, "asymmetry": 0.23, "isotope": "91Zr", "quadrupole_coupling_size_MHz": 6.64, "highest_NQR_line_MHz": 1.97}, "Zr3": {"Vzz_1e21_V_per_m2": -6.33, "asymmetry": 0.21, "isotope": "91Zr", "quadrupole_coupling_size_MHz": 26.9, "highest_NQR_line_MHz": 8.01}, "B1": {"Vzz_1e21_V_per_m2": -0.22, "asymmetry": 0.42, "Vzz_axis": "along c", "isotope": "11B", "quadrupole_coupling_size_MHz": 0.213, "highest_NQR_line_MHz": 0.109}, "B2": {"Vzz_1e21_V_per_m2": 0.16, "asymmetry": 0.83, "Vzz_axis": "along b", "isotope": "11B", "quadrupole_coupling_size_MHz": 0.153, "highest_NQR_line_MHz": 0.085}, "B3": {"Vzz_1e21_V_per_m2": -0.04, "asymmetry": 0.72, "Vzz_axis": "along b (towards a neighbouring B)", "isotope": "11B", "quadrupole_coupling_size_MHz": 0.043, "highest_NQR_line_MHz": 0.023}}}, "structure": {"cell": {"a": 3.218, "b": 24.368, "c": 3.548}, "sites": [["Zr", "2a", 0, 0, 0], ["Zr", "4i", 0, 0.3886, 0], ["Zr", "4j", 0, 0.1953, 0.5], ["B", "4i", 0, 0.2696, 0], ["B", "4j", 0, 0.0765, 0.5], ["B", "4j", 0, 0.462, 0.5]], "relaxed_in": "r²SCAN", "starting_structure": "a calculated one from the Alexandria database"}, "ground_state": {"method": "r²SCAN", "program": "dft", "energy_above_hull_meV_per_atom": 49, "magnetic_order": "ferromagnetic", "kind_of_order_is_decided_in_this_method": false}, "notes_on_the_results": {"notes": ["By Löwdin's projections, B1's p orbital along the axis of Vzz holds 0.93 electrons, and the two across it 0.87 each on average; B2's p orbital along the axis of Vzz holds 0.92 electrons, and the two across it 0.88 each on average; B3's p orbital along the axis of Vzz holds 0.85 electrons, and the two across it 0.88 each on average. These counts move charge from anions to cations, so they compare only between sites with like neighbours, and to about 0.03 electron. In our tests an imbalance of under 0.2 electron followed the gradient poorly.", "At Zr1, Zr2 and Zr3, a coarser mesh of k-points may change the gradient by up to a quarter, or by 0.04 × 10²¹ V/m² where it is small.", "Where the asymmetry is near 1, Vzz's sign and axis say little.", "The remaining notes are on the crystal's structure and ground state.", "The magnetic order is undecided, since the lowest states are too close to rank with confidence. DFT often gives a metal weak moments that the real one lacks, so this one's may not be real."]}, "run_times": {"this_property": ["r²SCAN single point with electric field gradients, 2 runs (11 atoms, spin-polarised): 32 s (630 k-points) and 65 s (1,440 k-points) on 16 vCPUs (AMD EPYC).", "r²SCAN single point (11 atoms, 630 k-points, spin-polarised): 35 s on 16 vCPUs (AMD EPYC).", "Together these used 35 vCPU-minutes."]}}